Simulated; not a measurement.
{"film": "Al3Ti", "face": "Al₃Ti(110)", "precursor": "Ti(N(CH3)2)2Cl2", "co_reactants": ["Al(N(CH3)2)3", "H2"], "about": "A calculated cycle of thermal atomic layer deposition (ALD), in growth on one face of the film itself, so it says nothing of nucleation on another material. Its values are calculated, and use a measurement only where they say so. The precursor and the process may never have been tried, and volatility wasn't calculated. * marks an adsorbed species, (g) a gas and (s) a solid. Formulas show which atoms are joined, and no multiple bonds.", "caveat": "In rev-vdW-DF2's tests of this slab with Cl, CO and an adatom, a finer k-mesh than the energies' moved an energy of adsorption by up to 0.03 eV (1.9%), a wider cell (where the site was the same) by 0.007 eV (0.5%), and more held layers by 0.07 eV (4.5%), where the percentages are of those energies' mean size.", "series": ["Thermal ALD on Al₃Ti(110) with Al(N(CH3)2)3 and then H2, in which the metal's precursor changes", "Thermal ALD on Al₃Ti(110) from Ti(N(CH3)2)2Cl2, in which the co-reactant changes", "Thermal ALD from Ti(N(CH3)2)2Cl2 and Al(N(CH3)2)3 and then H2, in which the film or its face changes"], "conditions": "Single Al(N(CH3)2)3 units are in equilibrium with larger molecules, which are taken to land as such units with no barrier.", "method": {"slab": "The slab was cut from the crystal at rev-vdW-DF2's lattice (a = 3.833, c = 8.610 Å), and is 8.1 Å thick, with its lowest 57% of atoms held and Al outermost. In rev-vdW-DF2 it had the lowest surface energy of 23 endings of 9 low-index faces that aren't polar, each in its smallest cell, at chemical potentials midway between those of the film's equilibria with its two neighbouring solids.", "dft": "Plane-wave PAW DFT in our DFT code. Each adsorbed fragment and each step was calculated alone on a slab about 11 to 14 Å wide. Learned potentials proposed poses and paths, and rev-vdW-DF2 gave the structures and the adsorbates' harmonic vibrations. r²SCAN+rVV10, optB88-vdW and RPBE are single points on those. optB88-vdW is close kin to rev-vdW-DF2, so their agreement shows little. RPBE has no dispersion, and can leave a molecule unbound on those structures, which acts as a false barrier to its landing, so its kinetics means little for bulky precursors.", "network": "The steps were listed by rule: the loss of each ligand, the scissions of small fragments, chosen transfers of H and of ligands, and the ways to volatile products. A step outside that list may be faster. A metal complex or silane that any of our cycles doses is taken only in the pose in which it lands, even where a step makes it on the face. Some have a form that is lower by 0.2 to about 2 eV, so such a step can be far too slow. A larger ligand breaks down only by the one or two routes that a rough search with the learned potential PET-MAD found easiest, and takes H in one order. That choice matters: for one Ru precursor, adding other cycles' carbon fragments cut the growth 7 to 600 times, and the precursor's own deposition thousands of times. The co-reactant by itself runs on all this cycle's steps, which depend on the precursor's ligands, so its own deposit, and whether growth counts as self-limited, can differ greatly between cycles on one face.", "rates": "Harmonic transition-state theory, on the adsorbates' own modes less a saddle's lowest, with those under 50 cm⁻¹ raised to that, and ideal gases with their full entropy. There's no tunnelling, and equivalent paths count once. Diffusion and a molecule's landing in its adsorbed state are assumed to have no barrier. An atom joins or leaves a solid, with no barrier, as a bare adatom. On a flat face a lone one usually lies well above the solid, so the last ligand may leave more easily at a real step or island. A metal atom can also do so with one of the face's O, as at a kink, and in a further run with one halogen. Either can give etching, which may or may not be real. Where DFT's layers of a compound film's own elements, or of Al or Zn, gather into islands, atoms also pass straight between those and the solids, which can speed etching as well as growth, though a step's values are a lone adatom's. Other atoms first have to leave theirs.", "simulation": "Our own mean-field rate equations, with 15 sites a nm² and nothing fitted to measurements, ran from the clean face for up to 100 cycles. Residues can go on building up for thousands, so even a growth that isn't marked as still changing may later fall, or stop. By-products never return, one with a metal, Si or B but no C or H leaves no faster than its vapour pressure in that functional allows (where it isn't also a reactant, and the calculated solids and 100 Pa of O2 can make it up; RPBE's is often many powers of ten above the others', and can give false etching), and the face keeps its structure. In a cycle, residues stay on top and block the face, and a solid that their chemical potentials favour is only noted. The precursor was also run by itself, on the steps that all its cycles on this face share, and once more with its metal's carbides, nitrides, oxides and phosphides free to grow and one atomic layer of the film within reach. Any carbon of its own can also become graphite, with no barrier, in a third such run, and in no other. In those three its own O, and its N except on a nitride, are crowded as its other fragments are. No other solid has a surface of its own, so the model can miss the growth of an oxide that ends a real window. The cycles ended sooner only where they repeated exactly, or were very slow to integrate. Any others are marked as still changing if their deposit varied by over 5% plus 0.005 atoms a nm² in the last 30, unless they swing. A swing's mean can depend on the time steps. The metal and each calculated compound of the film's two elements can grow, with no barrier to nucleation or to mixing, though a bare metal atom reaches a compound only through its pure solid, and one atomic layer of the earlier film can react in each cycle, or in the whole of a reactant's run by itself. Many windows rest on that depth. Bare foreign adatoms that are under 1e-20 a site name no solid, unless the face also holds islands of them, or bare carbon chains.", "crowding": "A fragment's binding weakens as in DFT's layers of it, or of one with the same two or more atoms other than H, and steeply beyond the densest, which a small cell can make too sharp for a large ligand. Any other, and NH3, is raised by the layer's spreading pressure times its van der Waals footprint, and if it's volatile by at most its binding. Any attraction in DFT's layers is left out, unless single atoms gather into islands. A gas with a calculated vapour pressure counts as volatile above 1e-4 Pa, a sharp switch that can itself start or stop the growth. Only this cycle's own layers lend their curves, so another cycle on this face may crowd the same fragment differently. A molecule that may lie on top of the layer takes almost no room, so one that evaporates slowly can pile up past a layer. A metal complex's saddle is raised as its reactants are, and any other by the mean of its two sides. There are no hydrogen bonds between unlike species, so NH3 and H2O are hindered too much. In 5678 of our rev-vdW-DF2 calculations of a fragment or a saddle in a layer of another, made after this rule was chosen, the mean rise was 0.52 eV, and 0.80 eV by this rule, whose mean error was 0.50 eV (77% of the rises' mean size). 40% of those layers were of O, CO, Cl or F, and 75% on pure metals. A full layer can jam, since a step's products need their whole size in it, which can give a false lack of growth. Growth can be very sensitive to those sizes: making one residue 7% smaller cut one cycle's a hundredfold, and giving fragments that differ only in H their own sizes, in place of one, moved some onsets by over 200 K, in several functionals alike. The model also assumes that H crowds only H, that bare metal atoms crowd only each other, that a co-reactant's own O, N, halogen, Si, B, Al or Zn species crowd only each other (but for O beside a halide or oxide precursor), and that all the rest crowd each other. In DFT's layers those groups do crowd each other. The assumption stands in for a real layer's defects and for reactions on top of it, so the groups' amounts can add up to more than a real face holds. One further run has a single group. Where a layer was calculated in two cells, and its lone fragment binds more strongly in the wider one than in the narrower, that gain is left out, as is any smaller repulsion."}, "checks_against_measurements": ["This model missed our pass mark against published processes (70% of each outcome right, and temperatures within 50 K, better than guessing their median and 75% in order). So did an earlier version, whose cases guided its changes. It ran at its own doses, on flat faces, and is fitted to no case, but wasn't built blind to any. Growth counted, self-limited or not, at any temperature that the paper tried, unless one foreign solid stayed favoured. The figures are rev-vdW-DF2's. Its new cases are too few for a pass. Of 6 processes that grew the metal, it grew it in 3, but all of those are just old cases with one more dose. In 6 that grew an oxide or a nitride, it grew no metal, but nothing else either. For 7 precursors, its temperatures of decomposition were a mean 219 K from the published ones (42% of the absolute temperature; +162 K with its sign), or 120 K (23%; +40 K) if their carbon can become graphite, against 85 K for guessing their median. Many of the published ones are only upper bounds, and one is disputed. On the old cases, which are no test of the changes, it grew the metal in 19 of the 24 that did (RPBE in 4, and rev-vdW-DF2 in 2 if every adsorbate crowds every other), and wrongly in 3 of the 11 that didn't. It was off by 78 K (16%; +58 K) in 18 lowest reported temperatures of growth, against 47 K for guessing, and by 267 K (50%; +255 K) in 8 of decomposition, or 126 K (24%; +37 K) with graphite, against 86 K. Temperatures outside 50 to 650 °C count as those ends, and without graphite 9 of the 15 precursors didn't decompose below 650 °C. Most of the processes that grew the metal burn the ligands of Ru, Rh or Ir, and none confirms the model's growth from a chloride, or of a silicide or an aluminide.", "Against the tabulated enthalpies of 26 whole reactions of 12 precursors (halides, carbonyls and RuO₄), for each molecule of precursor, the mean absolute error was 1.57 eV (47% of the mean size) in rev-vdW-DF2, 1.59 (47%) in r²SCAN+rVV10, 1.94 (57%) in optB88-vdW and 1.76 (52%) in RPBE. Every one was too far uphill in every method, so the methods' spread doesn't show this error. VASP repeated three of them in all but RPBE, and was a further 0.05 to 0.36 eV uphill (2% to 13% of the error). In rev-vdW-DF2, 93 differences between them of over 0.3 eV (5.1 on average) were 15% off, and 95% had the right sign. So rev-vdW-DF2 missed our pass mark (0.5 eV and 15%). For 3 that burn two precursors' ligands, the mean absolute error was 5.53 eV (8.9% of the mean size) in rev-vdW-DF2, 4.46 (7.1%) in r²SCAN+rVV10, 5.67 (9.1%) in optB88-vdW and 4.88 (7.8%) in RPBE. So rev-vdW-DF2 missed our pass mark (the same).", "Against 15 barriers of small molecules on Ru, Rh, Ir and NiAl, derived from measurements (three are those of functionals that match molecular beams, one of them RPBE), the mean absolute error was 0.41 eV (46% of the mean size) in rev-vdW-DF2, 0.50 (55%) in r²SCAN+rVV10, 0.35 (39%) in optB88-vdW and 0.16 (18%) in RPBE. On average rev-vdW-DF2 put the 7 from the gas 0.56 eV (77%) too low, the 5 splittings on the surface 0.29 eV (31%) too low and the 3 recombinations 0.28 eV (22%) too high. In rev-vdW-DF2, 29 differences between them of over 0.2 eV (0.87 on average) were 58% off, and 86% had the right sign. So rev-vdW-DF2 missed our pass mark (0.2 eV and 25%, with differences under 50% off and 85% right in sign). RPBE met it. Trends between faces are barely tested. No measured case had a halogen, a precursor or a large ligand, or was on Mo or a silicide.", "Against 9 binding energies of H, O and small molecules on Ru, Rh and Ir, derived from measurements, the mean absolute error was 0.33 eV (29% of the mean size) in rev-vdW-DF2, 0.49 (43%) in r²SCAN+rVV10, 0.33 (29%) in optB88-vdW and 0.29 (25%) in RPBE. In rev-vdW-DF2, all of them were too strong. RPBE's error is mostly that of NH₃ and two alkanes, which it binds too weakly or not at all. So rev-vdW-DF2 missed our pass mark (0.2 eV and 25%, with differences under 50% off and 85% right in sign). Trends between faces are barely tested. No measured case had a halogen, a precursor or a large ligand, or was on Mo or a compound."], "this_network": {"fragments": 76, "steps": {"with a saddle": 128, "dropped, since a fragment of theirs falls apart by itself": 1}, "layers": 16}, "how_steps_are_given": "Each functional's list is the reaction energy and the barrier (electronic, in eV), and log10 of the rate constant per second at 200, 300 and 400 °C. All are for the bare face, and count from reactants that lie apart, so crowding changes them. A rate is the constant times each reactant's coverage, and a landing's is for one site at its dose's pressure. The bonds and the prefactor are rev-vdW-DF2's, and the prefactor goes with the electronic barrier at 300 °C. The lists of fastest steps rank only scissions, chosen transfers and desorption, and not additions or most other reverse steps, which may be faster.", "cycle": {"simulation": "rev-vdW-DF2's at 350 °C", "outcome": "growth, off the film's composition, with solid TiC favoured; the deposit rises steeply with a longer dose of Ti(N(CH3)2)2Cl2, to several layers; the precursor by itself deposits more if its residues can form TiC", "its last cycle's balance for each Ti atom, to two figures, without traces but with side reactions, which an endless supply of gas can make huge": "2 Ti(N(CH3)2)2Cl2(g) → Ti(s) + 0.99 TiCl4(g) + 3.4 CH3NCH2(g) + 0.065 C2H4(g) + 0.25 C2H2(g) + 0.63 HCN(g) + 2.9 H2(g)", "route": "One closed route along that cycle's net flows, for one unit of Ti. Others run beside it, so its net reaction needn't be the balance. On balance this route takes up no Al(N(CH3)2)3 and H2.", "net": {"reaction": "2 Ti(N(CH3)2)2Cl2(g) → Ti(s) + TiCl4(g) + 4 CH3NCH2(g) + 2 H2(g)", "electronic energy, and free energy at 200, 300 and 400 °C with each gas at 1 bar, in eV": {"rev-vdW-DF2": [7.55, 3.54, 2.86, 2.17], "r²SCAN+rVV10": [8.29, 4.29, 3.6, 2.92], "optB88-vdW": [7.65, 3.65, 2.97, 2.28], "RPBE": [6.53, 2.52, 1.84, 1.15]}, "agreement": "The functionals agree on the sign at 300 °C, where they differ by up to 1.76 eV, or 62% of its mean size.", "by_other_methods": {"about": "Enthalpy at 298 K, partly from measurement. The gases and the solid's free atoms are in each method, in Gaussians, with rev-vdW-DF2's vibrations. The atoms condense by their elements' measured enthalpies of sublimation (CRC Handbook, 2000), and a compound forms from its elements in rev-vdW-DF2. It has no spin–orbit coupling, whose lowering of a heavy atom would put deposition further downhill. No rate or simulation uses it. Against the tabulated enthalpies of 12 reductions of gaseous halides and oxides by H₂, the mean absolute error was 0.46 eV (20% of the mean size) in ωB97M-V, 0.55 (23%) in ωB97M(2) and 0.35 (15%) in CCSD(T). So ωB97M-V missed our pass mark (0.5 eV and 15%). On the 26 reactions by which the slabs' methods were checked, the mean absolute error was 0.72 eV (21% of the mean size) in ωB97M-V, 0.85 (25%) in ωB97M(2) and 0.32 (9.4%) in CCSD(T). On the 3 that burn ligands, the mean absolute error was 1.68 eV (2.7% of the mean size) in ωB97M-V, 1.68 (2.7%) in ωB97M(2) and 0.32 (2.1%) in CCSD(T) (on the 1 that gave a value). No scored case had Rh or Ir.", "enthalpy_at_25_°C_eV": {"CCSD(T)": 7.06, "ωB97M-V": 6.34, "ωB97M(2)": 6.87}}}, "doses": [{"dose": "Ti(N(CH3)2)2Cl2", "sum": "2 Ti(N(CH3)2)2Cl2(g) → Ti(s) + TiCl4(g) + 4 CH3NCH2(g) + 2 H2(g)", "steps": [{"step": "Ti(N(CH3)2)2Cl2(g) → Ti(N(CH3)2)2Cl2*", "times": "2", "rev-vdW-DF2": [-2.17, 0.0, 3.7, 3.7, 3.7], "r²SCAN+rVV10": [-2.3, 0.0, 3.7, 3.7, 3.7], "optB88-vdW": [-2.23, 0.0, 3.7, 3.7, 3.7], "RPBE": [-0.17, 0.0, -4.1, -4.2, -4.2]}, {"step": "Ti(N(CH3)2)2Cl2* → Ti(N(CH3)2)2Cl* + Cl*", "rev-vdW-DF2": [0.16, 0.53, 7.7, 8.7, 9.4], "r²SCAN+rVV10": [0.16, 0.5, 8.1, 9.0, 9.6], "optB88-vdW": [0.15, 0.52, 7.8, 8.8, 9.4], "RPBE": [-0.15, 0.4, 9.1, 9.8, 10.4], "bonds_at_the_saddle": "Ti–Cl 3.40 Å", "log10_prefactor": 13.3}, {"step": "Ti(N(CH3)2)2Cl2* → Ti(N(CH3)2)Cl2* + N(CH3)2*", "rev-vdW-DF2": [-0.13, 0.66, 6.9, 8.1, 8.9], "r²SCAN+rVV10": [-0.13, 0.7, 6.4, 7.7, 8.6], "optB88-vdW": [-0.13, 0.66, 6.9, 8.1, 8.9], "RPBE": [-0.45, 0.53, 8.3, 9.2, 9.9], "bonds_at_the_saddle": "Ti–N 3.33 Å", "log10_prefactor": 13.9}, {"step": "Ti(N(CH3)2)2Cl* → Ti(N(CH3)2)Cl* + N(CH3)2*", "rev-vdW-DF2": [0.09, 0.87, 3.9, 5.5, 6.6], "r²SCAN+rVV10": [-0.03, 0.84, 4.2, 5.7, 6.8], "optB88-vdW": [0.12, 0.84, 4.2, 5.7, 6.8], "RPBE": [-0.05, 0.74, 5.3, 6.6, 7.6], "bonds_at_the_saddle": "Ti–N 3.06 Å", "log10_prefactor": 13.1}, {"step": "Ti(N(CH3)2)Cl2* → TiCl2* + N(CH3)2*", "rev-vdW-DF2": [0.17, 0.92, 3.2, 4.9, 6.1], "r²SCAN+rVV10": [0.06, 0.85, 4.0, 5.5, 6.6], "optB88-vdW": [0.19, 0.91, 3.3, 5.0, 6.2], "RPBE": [0.08, 0.85, 4.0, 5.5, 6.6], "bonds_at_the_saddle": "Ti–N 3.23 Å", "log10_prefactor": 13.0}, {"step": "Ti(N(CH3)2)Cl* → TiCl* + N(CH3)2*", "rev-vdW-DF2": [0.43, 0.94, 2.5, 4.3, 5.4], "r²SCAN+rVV10": [0.37, 0.95, 2.5, 4.2, 5.4], "optB88-vdW": [0.43, 0.96, 2.3, 4.1, 5.3], "RPBE": [0.24, 1.03, 1.6, 3.5, 4.8], "bonds_at_the_saddle": "Ti–N 2.65 Å", "log10_prefactor": 12.5}, {"step": "N(CH3)2* → CH3NCH2* + H*", "times": "4", "rev-vdW-DF2": [0.84, 1.24, 1.4, 3.4, 4.8], "r²SCAN+rVV10": [0.94, 1.33, 0.4, 2.6, 4.1], "optB88-vdW": [0.82, 1.31, 0.6, 2.8, 4.3], "RPBE": [1.16, 1.48, -1.1, 1.3, 3.1], "bonds_at_the_saddle": "C–H 1.60 Å", "log10_prefactor": 14.3}, {"step": "CH3NCH2* → CH3NCH2(g)", "times": "4", "rev-vdW-DF2": [1.36, 1.36, 4.2, 6.6, 8.2], "r²SCAN+rVV10": [1.42, 1.42, 3.6, 6.1, 7.8], "optB88-vdW": [1.43, 1.43, 3.5, 6.0, 7.8], "RPBE": [0.39, 0.39, 13.0, 13.1, 13.1], "log10_prefactor": 18.6}, {"step": "TiCl* → Ti* + Cl*", "rev-vdW-DF2": [0.92, 0.99, 1.9, 3.7, 5.0], "r²SCAN+rVV10": [1.03, 1.12, 0.5, 2.6, 4.0], "optB88-vdW": [0.92, 0.97, 2.1, 3.9, 5.2], "RPBE": [1.07, 1.11, 0.6, 2.7, 4.1], "bonds_at_the_saddle": "Ti–Cl 3.93 Å", "log10_prefactor": 12.4}, {"step": "TiCl2* + Cl* → TiCl3*", "rev-vdW-DF2": [-0.28, 0.08, 11.4, 11.6, 11.7], "r²SCAN+rVV10": [-0.3, 0.08, 11.5, 11.6, 11.7], "optB88-vdW": [-0.28, 0.07, 11.5, 11.7, 11.8], "RPBE": [-0.18, 0.13, 11.0, 11.2, 11.4], "bonds_at_the_saddle": "Ti–Cl 3.31 Å", "log10_prefactor": 12.3}, {"step": "TiCl3* + Cl* → TiCl4*", "rev-vdW-DF2": [-0.41, 0.15, 10.8, 11.0, 11.2], "r²SCAN+rVV10": [-0.31, 0.2, 10.3, 10.7, 10.9], "optB88-vdW": [-0.4, 0.14, 11.0, 11.2, 11.4], "RPBE": [-0.24, 0.17, 10.6, 10.9, 11.1], "bonds_at_the_saddle": "Ti–Cl 4.12 Å", "log10_prefactor": 12.4}, {"step": "TiCl4* → TiCl4(g)", "rev-vdW-DF2": [2.34, 2.34, -6.8, -2.7, 0.2], "r²SCAN+rVV10": [2.47, 2.47, -8.2, -3.8, -0.7], "optB88-vdW": [2.37, 2.37, -7.2, -3.0, 0.0], "RPBE": [1.07, 1.07, 6.7, 8.5, 9.7], "log10_prefactor": 17.9}, {"step": "2 H* → H2*", "times": "2", "note": "Its top is the highest of several saddles.", "rev-vdW-DF2": [0.25, 0.7, 6.2, 7.6, 8.6], "r²SCAN+rVV10": [0.32, 0.78, 5.4, 7.0, 8.1], "optB88-vdW": [0.21, 0.68, 6.4, 7.8, 8.8], "RPBE": [-0.02, 0.54, 7.9, 9.1, 9.9], "bonds_at_the_saddle": "H–H 0.78 Å", "log10_prefactor": 13.8}, {"step": "H2* → H2(g)", "times": "2", "rev-vdW-DF2": [0.05, 0.05, 11.3, 11.2, 11.1], "r²SCAN+rVV10": [0.05, 0.05, 11.3, 11.2, 11.2], "optB88-vdW": [0.06, 0.06, 11.1, 11.1, 11.0], "RPBE": [-0.01, 0.0, 11.9, 11.8, 11.6], "log10_prefactor": 11.7}, {"step": "Ti* → Ti(s)", "reaction_energy_eV": {"rev-vdW-DF2": -0.8, "r²SCAN+rVV10": -0.58, "optB88-vdW": -0.79, "RPBE": -0.67}}]}]}, "competing_reactions": {"fastest_steps_of_each_reactant_and_ligand": {"Ti(N(CH3)2)2Cl2*": [{"step": "Ti(N(CH3)2)2Cl2* → Ti(N(CH3)2)2Cl* + Cl*", "values": "as above"}, {"step": "Ti(N(CH3)2)2Cl2* → Ti(N(CH3)2)Cl2* + N(CH3)2*", "values": "as above"}, {"step": "Ti(N(CH3)2)2Cl2* + Al(N(CH3)2)2* → Al(N(CH3)2)2Cl* + Ti(N(CH3)2)2Cl*", "rev-vdW-DF2": [-0.17, 0.94, 3.2, 4.9, 6.1], "r²SCAN+rVV10": [-0.22, 0.88, 3.7, 5.4, 6.5], "optB88-vdW": [-0.22, 0.89, 3.6, 5.3, 6.4], "RPBE": [-0.3, 1.09, 1.6, 3.6, 5.0], "bonds_at_the_saddle": "Ti–Cl 2.84 Å, Cl–Al 2.87 Å", "log10_prefactor": 13.1}, {"step": "Ti(N(CH3)2)2Cl2* → Ti(N(CH3)2)2Cl2(g)", "rev-vdW-DF2": [2.17, 2.17, -0.5, 3.3, 6.0], "r²SCAN+rVV10": [2.3, 2.3, -1.9, 2.2, 5.0], "optB88-vdW": [2.23, 2.23, -1.2, 2.8, 5.5], "RPBE": [0.17, 0.17, 13.0, 13.1, 13.1], "log10_prefactor": 22.4}], "Al(N(CH3)2)3*": [{"step": "Al(N(CH3)2)3* → Al(N(CH3)2)2* + N(CH3)2*", "rev-vdW-DF2": [-0.44, 0.67, 6.0, 7.2, 8.1], "r²SCAN+rVV10": [-0.44, 0.78, 4.8, 6.3, 7.3], "optB88-vdW": [-0.38, 0.69, 5.8, 7.1, 8.0], "RPBE": [-0.58, 0.65, 6.3, 7.4, 8.3], "bonds_at_the_saddle": "Al–N 3.37 Å", "log10_prefactor": 13.1}, {"step": "Al(N(CH3)2)3* + Ti(N(CH3)2)2Cl2* → Al(N(CH3)2)3Cl* + Ti(N(CH3)2)2Cl*", "rev-vdW-DF2": [0.3, 1.46, -1.5, 1.2, 3.1], "r²SCAN+rVV10": [0.33, 1.54, -2.4, 0.5, 2.5], "optB88-vdW": [0.21, 1.37, -0.6, 2.0, 3.8], "RPBE": [0.21, 1.51, -2.1, 0.7, 2.7], "bonds_at_the_saddle": "Ti–Cl 3.06 Å, Al–Cl 2.91 Å", "log10_prefactor": 14.0}, {"step": "Al(N(CH3)2)3* → Al(N(CH3)2)3(g)", "rev-vdW-DF2": [2.68, 2.68, -8.0, -3.2, 0.2], "r²SCAN+rVV10": [2.85, 2.85, -9.8, -4.7, -1.1], "optB88-vdW": [2.7, 2.7, -8.3, -3.4, 0.0], "RPBE": [0.92, 0.92, 10.7, 12.2, 13.1], "log10_prefactor": 20.4}], "H2*": [{"step": "H2* → H2(g)", "values": "as above"}, {"step": "H2* → 2 H*", "note": "Its top is the highest of several saddles.", "rev-vdW-DF2": [-0.25, 0.45, 5.3, 6.2, 6.7], "r²SCAN+rVV10": [-0.32, 0.46, 5.3, 6.2, 6.7], "optB88-vdW": [-0.21, 0.47, 5.2, 6.0, 6.6], "RPBE": [0.02, 0.55, 4.3, 5.3, 6.0], "bonds_at_the_saddle": "H–H 0.78 Å", "log10_prefactor": 10.2}, {"step": "H2* + Cl* → HCl* + H*", "note": "Its top is the highest of several saddles.", "rev-vdW-DF2": [1.07, 1.28, -3.1, -0.9, 0.6], "r²SCAN+rVV10": [1.09, 1.31, -3.4, -1.2, 0.4], "optB88-vdW": [1.15, 1.38, -4.1, -1.8, -0.1], "RPBE": [1.1, 1.41, -4.5, -2.1, -0.4], "bonds_at_the_saddle": "H–H 1.30 Å, H–Cl 1.42 Å", "log10_prefactor": 10.3}], "N(CH3)2*": [{"step": "N(CH3)2* → CH3NCH2* + H*", "values": "as above"}]}, "the_precursor_alone": {"about": "One dose and purge of the precursor on the clean face at 400 °C, in rev-vdW-DF2's simulation.", "gases_given_off_less_taken_up_per_nm2": {"H2(g)": 18, "CH3NCH2(g)": 12, "Ti(N(CH3)2)2Cl2(g)": -8.0, "TiCl4(g)": 3.9, "AlCl(g)": 0.12, "AlCl3(g)": 0.096, "TiCl3(g)": 0.038}, "left_on_each_nm2": {"C*": 7.1, "N*": 3.9, "C2*": 0.34}, "one_of_its_routes": "1/4 Al3Ti(s) + Ti(N(CH3)2)2Cl2(g) → 3/4 TiAl(s) + 1/2 TiCl4(g) + 2 CH3NCH2(g) + H2(g)", "steps": [{"step": "Ti(N(CH3)2)2Cl2(g) → Ti(N(CH3)2)2Cl2*", "values": "as above"}, {"step": "Ti(N(CH3)2)2Cl2* → Ti(N(CH3)2)2Cl* + Cl*", "times": "1/2", "values": "as above"}, {"step": "Ti(N(CH3)2)2Cl2* → Ti(N(CH3)2)Cl2* + N(CH3)2*", "times": "1/2", "values": "as above"}, {"step": "Ti(N(CH3)2)2Cl* → Ti(N(CH3)2)Cl* + N(CH3)2*", "times": "1/2", "values": "as above"}, {"step": "Ti(N(CH3)2)Cl2* → TiCl2* + N(CH3)2*", "times": "1/2", "values": "as above"}, {"step": "Ti(N(CH3)2)Cl* → TiCl* + N(CH3)2*", "times": "1/2", "values": "as above"}, {"step": "N(CH3)2* → CH3NCH2* + H*", "times": "2", "values": "as above"}, {"step": "CH3NCH2* → CH3NCH2(g)", "times": "2", "values": "as above"}, {"step": "TiCl* → Ti* + Cl*", "times": "1/2", "values": "as above"}, {"step": "TiCl2* + Cl* → TiCl3*", "times": "1/2", "values": "as above"}, {"step": "TiCl3* + Cl* → TiCl4*", "times": "1/2", "values": "as above"}, {"step": "TiCl4* → TiCl4(g)", "times": "1/2", "values": "as above"}, {"step": "2 H* → H2*", "values": "as above"}, {"step": "H2* → H2(g)", "values": "as above"}, {"step": "Ti* → Ti(s)", "times": "1/2", "values": "as above"}, {"step": "1/2 Al3Ti(s) → 1/2 TiAl(s) + Al*", "times": "1/2", "reaction_energy_eV": {"rev-vdW-DF2": 0.42, "r²SCAN+rVV10": 0.49, "optB88-vdW": 0.39, "RPBE": 0.41}}, {"step": "Ti(s) + Al* → TiAl(s)", "times": "1/2", "reaction_energy_eV": {"rev-vdW-DF2": -0.86, "r²SCAN+rVV10": -0.98, "optB88-vdW": -0.83, "RPBE": -0.83}}]}, "by_thermodynamics": {"about": "Each reactant's most favourable overall reaction by itself or with the film, whatever its rate, among the calculated solids and this network's gases, by rev-vdW-DF2's free energy at 300 °C.", "Ti(N(CH3)2)2Cl2": {"reaction": "3 Al3Ti(s) + Ti(N(CH3)2)2Cl2(g) → 2/3 AlCl3(s) + 2 AlN(s) + 4 TiC(s) + 19/3 Al(s) + 6 H2(g)", "electronic energy, and free energy at 200, 300 and 400 °C with each gas at 1 bar, in eV": {"rev-vdW-DF2": [-6.09, -9.66, -10.12, -10.59], "r²SCAN+rVV10": [-6.3, -9.87, -10.33, -10.8], "optB88-vdW": [-6.76, -10.32, -10.78, -11.26], "RPBE": [-2.84, -6.4, -6.86, -7.34]}, "agreement": "The functionals agree on the sign at 300 °C, where they differ by up to 3.92 eV, or 41% of its mean size."}, "Al(N(CH3)2)3": {"reaction": "12 Al3Ti(s) + [Al(N(CH3)2)3]2(g) → 6 AlN(s) + 12 TiC(s) + 32 Al(s) + 18 H2(g)", "electronic energy, and free energy at 200, 300 and 400 °C with each gas at 1 bar, in eV": {"rev-vdW-DF2": [-12.85, -26.69, -28.69, -30.73], "r²SCAN+rVV10": [-12.94, -26.78, -28.79, -30.83], "optB88-vdW": [-14.06, -27.9, -29.91, -31.94], "RPBE": [-6.8, -20.64, -22.64, -24.68]}, "agreement": "The functionals agree on the sign at 300 °C, where they differ by up to 7.27 eV, or 26% of its mean size."}, "H2": "none"}, "decomposition_in_the_gas": {"method": "Single points in Gaussian bases in our DFT code, on PBE0-D3(BJ) structures, for the single steps that a search with the learned potential OrbMol-v2 found likeliest. Saddles have transition-state theory's rates, and bonds that break without one a ceiling, from rejoining at every collision. Surfaces, chains and routes of several steps aren't counted, and can be far faster. Against 5 measured rates of silanes' and aluminium alkyls' eliminations at high pressure, the rates were off by a mean factor of 18.1 in ωB97M-V, 19.8 in PBE0-D3(BJ) and 86.0 in r²SCAN-D4. So ωB97M-V missed our pass mark (tenfold, with differences under 50% off and 85% right in sign). No transition metal's rate was checked, nor the slowing at low pressure. These rates aren't in the simulation.", "Ti(N(CH3)2)2Cl2": {"fastest_at_400_°C": "Ti(N(CH3)2)2Cl2 → Ti(CH3NCH2)Cl2 + HN(CH3)2", "log10 of the calculated channels' forward rate per second at 200, 300 and 400 °C": {"ωB97M-V": [-5.5, -2.4, -0.1], "PBE0-D3(BJ)": [-4.7, -1.2, 0.9], "r²SCAN-D4": [-6.1, -1.7, 0.5], "ωB97M(2)": [-5.4, -2.3, -0.1], "CCSD(T)": [-5.7, -2.2, 0.0]}}, "Al(N(CH3)2)3": {"fastest_at_400_°C": "Al(N(CH3)2)3 → AlH(N(CH3)2)2 + CH3NCH2", "doubts": ["These are the rates of the route through single Al(N(CH3)2)3 alone, and neither the vapour's rate nor a ceiling on it: at 300 °C it's mostly oligomers, which may decompose far faster by themselves.", "Some of these results are doubtful; see the notes after them."], "log10 of the calculated channels' forward rate per second at 200, 300 and 400 °C": {"ωB97M-V": [-10.5, -5.0, -1.2], "PBE0-D3(BJ)": [-9.6, -4.3, -0.5], "r²SCAN-D4": [-8.3, -3.2, 0.4], "ωB97M(2)": [-10.5, -5.0, -1.2], "CCSD(T)": [-10.8, -5.3, -1.4]}, "notes_on_the_results": {"doubts": ["The splitting of Al2(N(CH3)2)6 isn't counted as decomposition. The total lacks their reactions with each other, and the oligomers' own channels."]}}, "H2": {"fastest_at_400_°C": "H2 → 2 H", "log10 of a ceiling on the calculated channels' forward rate per second at 200, 300 and 400 °C": {"ωB97M-V": [-39.8, -31.6, -25.8], "PBE0-D3(BJ)": [-38.0, -30.1, -24.5], "r²SCAN-D4": [-39.4, -31.3, -25.6], "ωB97M(2)": [-39.8, -31.6, -25.8], "CCSD(T)": [-40.2, -31.9, -26.1]}}}}, "simulated_growth": {"about": "Simulated every 25 °C. Growth is the metal's atoms a nm² in the last cycle, and counts from 0.15. It's unlimited, as in chemical vapour deposition, if it's over 30 or if a dose of the precursor by itself still deposits over a quarter as much after 200 to 1,900 s of it, on the shared steps, which lack any traps or routes that this cycle's add. That deposit may then still be changing, by tenfold or more. What one reactant deposits otherwise is named at about that share, and etching is a net loss of the metal. Such rates assume an endless supply of gas. Self-limited growth needn't be saturated, since the cycle may clear the residues that stop a reactant by itself. A window is where growth is self-limited, the metal's share of the deposit is within 9 at.% of the film's, the precursor doesn't go on depositing with its residues, and no foreign solid is named. One is named only if it's favoured at the end of every dose (in unlimited growth, of the precursor's), among the elements and the incomplete set of compounds, nearly all binary, that were calculated. The face also has to hold over one atom a nm² of each of its foreign elements, even if only in whole ligands, so a solid may be favoured within a window too. Of several, the one that gains most for each of its atoms is named, though another may be more stable. Where the cycles swing, and no solid passes that test in all of them, one that passes it in over half of them is named. The precursor's part of a deposit is its metal, and that co-reactant's is all the rest. A rise from one length to the next is steep if each usual dose's length adds over 0.15 atoms a nm², and over a quarter of the usual growth. Growth doesn't count as self-limited where that part passes 45 atoms a nm² (80 for the precursor on a metal, with a co-reactant of Si or B, or with one of Al or Zn where the precursor alone deposits under 0.15) with or after a steep rise, even if it then levels off. Where the hundredfold dose gave under 45, but over 13.5 and over 22.5 times the usual growth, a dose 1,000 times as long was run too, which counts only if its own rise is steep. All those runs start from the clean face, which a longer dose can poison sooner, so a rise can be missed. The amounts are given up to 400 °C, and not for the further runs. All four functionals put every checked deposition from a halide, a carbonyl or RuO4 too far uphill, by about half of its enthalpy's mean size, so a lack of growth, or etching, may be false even where they agree.", "doubt": "Any metal from the precursor by itself grows at this compound face's rates, though it would soon cover the face, so such growth may be false. The precursor's carbon has no sink in the model's main runs, so any that stays shuts the face, and limits the growth by assumption. A lack of deposition by the precursor alone, or a window's upper end, is therefore no sign that it's stable. In the other limit, if its carbon can also become graphite with no barrier, which may be too easy, the precursor alone first goes on depositing at 300 °C in rev-vdW-DF2. Near or below the simulated amounts of C* and N*, DFT's layers rebuild the face or react, so their saturation is unsure, and a real face may go on reacting.", "rev-vdW-DF2": {"°C": [100, 150, 200, 250, 300, 350, 400], "Ti in a cycle": [0, 0, 0.0084, 0.1, 0.19, 0.79, 9.8], "Al in a cycle": [0, 0, 0.024, 0, 0, 0, 0], "Ti from the precursor alone, with no sink for its carbon": [0, 0, 0.028, 0, 0.0072, 0.021, 0.048], "the same if its residues can form solids": [0, 0.0051, 0.0083, 0.02, 0.065, 13, 57], "Ti from the precursor alone, if its residues can form solids, and its carbon graphite, with no barrier": [0, 0.007, 0, 0, 0.56, 47, 240], "atoms from Al(N(CH3)2)3 alone, in one dose after a long exposure of the clean face": [0, 0, 0, 0.038, 0, 0.0061, 0.11], "atoms a nm² in a cycle with longer doses of Ti(N(CH3)2)2Cl2": {"300 °C": {"times as long": [1, 10, 100], "Ti": [0.19, 0.36, 3.5]}, "325 °C": {"times as long": [1, 10, 100, 1000], "Ti": [0.24, 1.5, 19, 240]}, "350 °C": {"times as long": [1, 10, 100], "Ti": [0.79, 6.4, 58]}, "375 °C": {"times as long": [1, 10, 100], "Ti": [3.2, 20, 120]}}, "still_changing_in_the_last_cycle": "225 to 275 °C", "earlier_cycles_that_did_grow_where_the_last_doesn't,_if_ten_or_more": {"225 °C": 29, "275 °C": 19}, "C left in broken ligands by its first dose": [4.3, 3.7, 4.5, 6.2, 7.8, 7.8, 7.8], "at_275_°C_where_the_cycles_give_no_growth": {"left_on_each_nm2": {"N*": 15, "C*": 10, "C2*": 0.39}, "most_limiting_step": "CH2CH* + H* → C2H4*, in the dose and purge of H2. Its barrier on the bare face is 0.75 eV. Made ten times faster both ways, it raises the growth a few cycles later from 0.099 to 0.49, the most of 18 tried that pile up no residue. Over the last 20 of 200 more cycles the mean growth is 0.38 with that haste, and 0.072 without."}}, "r²SCAN+rVV10": {"°C": [100, 150, 200, 250, 300, 350, 400], "Ti in a cycle": [0, 0, 0, 0.063, 0.35, 0.42, 2.0], "Al in a cycle": [0, 0, 0, 0, 0, 0, 0], "Ti from the precursor alone, with no sink for its carbon": [0, 0, 0.029, 0.0086, 0.025, 0, 0.013], "the same if its residues can form solids": [0, 0, 0.017, 0.022, 0.028, 0.66, 44], "Ti from the precursor alone, if its residues can form solids, and its carbon graphite, with no barrier": [0, 0, 0.021, 0.016, 0, 10, 140], "atoms from Al(N(CH3)2)3 alone, in one dose after a long exposure of the clean face": [0, 0, 0.007, 0.23, 0, 0, 0], "atoms a nm² in a cycle with longer doses of Ti(N(CH3)2)2Cl2": {"325 °C": {"times as long": [1, 10, 100], "Ti": [0.35, 0.58, 3.0]}, "350 °C": {"times as long": [1, 10, 100], "Ti": [0.42, 1.4, 13]}, "375 °C": {"times as long": [1, 10, 100], "Ti": [0.77, 5.0, 51]}, "400 °C": {"times as long": [1, 10, 100], "Ti": [2.0, 17, 160]}}, "still_changing_in_the_last_cycle": "200 to 225 and 275 °C", "where_the_film_loses_almost_only_Al,_which_can't_last": "50 °C", "earlier_cycles_that_did_grow_where_the_last_doesn't,_if_ten_or_more": {"250 °C": 22}, "C left in broken ligands by its first dose": [4.3, 4.3, 4.1, 5.3, 6.2, 7.7, 7.5], "at_250_°C_where_the_cycles_give_no_growth": {"left_on_each_nm2": {"N*": 15, "C*": 2.6, "Ti(CH3NCH2)(N(CH3)2)*": 1.5, "CH2N*": 0.083}, "most_limiting_step": "N(CH3)2* → CH3NCH2* + H*, in the dose and purge of H2. Its barrier on the bare face is 1.33 eV. Made ten times faster both ways, it raises the growth a few cycles later from 0.063 to 0.3, the most of 13 tried that pile up no residue. Over the last 20 of 200 more cycles the mean growth is 0.12 with that haste, and 0.023 without."}}, "optB88-vdW": {"°C": [100, 150, 200, 250, 300, 350, 400], "Ti in a cycle": [0, 0, 0, 0, 0.027, 0.32, 4.5], "Al in a cycle": [0, 0, 0, 0.012, 0.072, 0, 0], "Ti from the precursor alone, with no sink for its carbon": [0, 0, 0.028, 0.0078, 0, 0.011, 0.023], "the same if its residues can form solids": [0, 0, 0.024, 0.0082, 0.029, 7.6, 47], "Ti from the precursor alone, if its residues can form solids, and its carbon graphite, with no barrier": [0, 0, 0, 0, 0.28, 25, 150], "atoms a nm² in a cycle with longer doses of Ti(N(CH3)2)2Cl2": {"350 °C": {"times as long": [1, 10, 100, 1000], "Ti": [0.32, 2.5, 16, 100]}, "375 °C": {"times as long": [1, 10, 100, 1000], "Ti": [1.4, 8.7, 33, 170]}}, "atoms a nm² in a cycle with longer doses of Al(N(CH3)2)3": {"375 °C": {"times as long": [1, 10, 100], "Ti": [1.4, 1.4, 1.4]}}, "still_changing_in_the_last_cycle": "225 and 300 to 325 °C", "earlier_cycles_that_did_grow_where_the_last_doesn't,_if_ten_or_more": {"325 °C": 28}, "where_the_layer_swings_from_cycle_to_cycle_so_that_the_last_ones'_mean_is_given": "650 °C", "C left in broken ligands by its first dose": [4.3, 4.2, 4.1, 6.2, 7.5, 8.1, 8.2], "at_325_°C_where_the_cycles_give_no_growth": {"left_on_each_nm2": {"N*": 15, "C*": 12, "C2*": 0.084}, "most_limiting_step": "N(CH3)2* → CH3NCH2* + H*, in the dose and purge of Ti(N(CH3)2)2Cl2. Its barrier on the bare face is 1.31 eV. Made ten times faster both ways, it raises the growth a few cycles later from 0.1 to 0.78, the most of 7 tried that pile up no residue. Over the last 20 of 200 more cycles the mean growth is 0.32 with that haste, and 0.07 without."}}, "RPBE": {"°C": [100, 150, 200, 250, 300, 350, 400], "Ti in a cycle": [0, -0.059, -0.017, 0, 0, 0, 0], "Al in a cycle": [-0.024, -0.16, -0.087, 0, 0, 0, 2.0], "Ti from the precursor alone, with no sink for its carbon": [0, 0, 0, 0, 0, 0, 0], "Ti from the precursor alone, if its residues can form solids, and its carbon graphite, with no barrier": [0, 0, 0, 0, 0, 0, 0], "atoms from Al(N(CH3)2)3 alone, in one dose after a long exposure of the clean face": [0, 0, 0, 0, 0, 0, 2.0], "still_changing_in_the_last_cycle": "150 to 200 °C", "where_the_film_loses_almost_only_Al,_which_can't_last": "75 to 125 °C", "C left in broken ligands by its first dose": [0, 0, 0, 0, 0, 0, 0], "at_375_°C_where_the_cycles_give_no_growth": {"left_on_each_nm2": {"Al*": 9.3, "N*": 0.4}, "most_limiting_step": "Ti(N(CH3)2)2Cl2* → Ti(N(CH3)2)2Cl* + Cl*, in the dose and purge of Ti(N(CH3)2)2Cl2. Its barrier on the bare face is 0.40 eV. Made ten times faster both ways, it raises the growth a few cycles later from 3.5e-06 to 2.7e-05, the most of 33 tried that pile up no residue. Over the last 20 of 200 more cycles the mean growth is 2.7e-05 with that haste, and 3.5e-06 without."}}, "rev-vdW-DF2, if every adsorbate crowds every other": {"50 to 300 °C": "no growth of Al3Ti, with solid TiC favoured", "325 to 350 °C": "no growth of Al3Ti, with solid TiN favoured; the precursor by itself deposits more if its residues can form TiC", "375 to 425 °C": "no growth of Al3Ti, with solid AlN favoured; the precursor by itself deposits more if its residues can form TiC", "450 °C": "no growth of Al3Ti, with solid AlN favoured; the co-reactant by itself, from the clean face, goes on depositing its own metal; the precursor by itself deposits more if its residues can form TiC", "475 to 575 °C": "the cycles deposit an excess of the co-reactant's metal, with solid AlN favoured; the co-reactant by itself, from the clean face, goes on depositing its own metal; the precursor by itself deposits more if its residues can form TiC", "600 °C": "unlimited growth, off the film's composition, with solid AlN favoured; the co-reactant by itself, from the clean face, goes on depositing its own metal; the precursor by itself deposits more if its residues can form TiC", "625 to 650 °C": "unlimited growth, off the film's composition, with solid TiC favoured; a dose converts or removes nearly all of the main solid within reach, so the amounts may depend on that assumed depth; the co-reactant by itself, from the clean face, goes on depositing its own metal; the precursor by itself deposits more if its residues can form TiC"}, "rev-vdW-DF2, if a metal atom can join or leave the film with one halogen, as at a kink": {"50 to 125 °C": "no growth of Al3Ti, with solid TiC favoured", "150 to 175 °C": "no growth of Al3Ti, with solid C favoured", "200 to 300 °C": "no growth of Al3Ti, with solid TiN favoured; the precursor by itself deposits more if its residues can form TiC", "325 °C": "growth, off the film's composition, with solid TiN favoured; the deposit rises steeply with a longer dose of Ti(N(CH3)2)2Cl2, to several layers; the precursor by itself deposits more if its residues can form TiC", "350 to 400 °C": "growth, off the film's composition, with solid TiC favoured; the deposit rises steeply with a longer dose of Ti(N(CH3)2)2Cl2, to several layers; the precursor by itself deposits more if its residues can form TiC", "425 to 475 °C": "self-limited growth, off the film's composition, with solid TiC favoured; the precursor by itself deposits more if its residues can form TiC", "500 °C": "growth, off the film's composition, with solid TiC favoured; the co-reactant by itself, from the clean face, goes on depositing its own metal; the precursor by itself deposits more if its residues can form TiC", "525 °C": "growth, with solid TiC favoured; a dose converts or removes nearly all of the main solid within reach, so the amounts may depend on that assumed depth; the co-reactant by itself, from the clean face, goes on depositing its own metal; the precursor by itself deposits more if its residues can form TiC", "550 °C": "growth, with solid C favoured; a dose converts or removes nearly all of the main solid within reach, so the amounts may depend on that assumed depth; the co-reactant by itself, from the clean face, goes on depositing its own metal; the precursor by itself deposits more if its residues can form TiC", "575 °C": "the cycles deposit an excess of the co-reactant's metal, off the film's composition, with solid TiC favoured; a dose converts or removes nearly all of the main solid within reach, so the amounts may depend on that assumed depth; the co-reactant by itself, from the clean face, goes on depositing its own metal; the precursor by itself deposits more if its residues can form TiC", "600 to 650 °C": "the cycles deposit an excess of the co-reactant's metal, off the film's composition, with solid TiN favoured; a dose converts or removes nearly all of the main solid within reach, so the amounts may depend on that assumed depth; the co-reactant by itself, from the clean face, goes on depositing its own metal; the precursor by itself deposits more if its residues can form TiC"}}, "one_simulated_cycle": {"about": "Only the largest amounts are given.", "doses": [{"dose": "Ti(N(CH3)2)2Cl2", "gases_given_off_less_taken_up": {"H2(g)": 2.8, "CH3NCH2(g)": 2.7, "Ti(N(CH3)2)2Cl2(g)": -1.6, "TiCl4(g)": 0.78, "HCN(g)": 0.03, "TiCl3(g)": 0.018, "C2H2(g)": 0.012}, "left_after_its_purge": {"N*": 13, "C*": 9.7, "C2*": 0.59, "Ti*": 0.17}, "change_in_solids": {"Ti(s)": 0.79}}, {"dose": "Al(N(CH3)2)3", "gases_given_off_less_taken_up": {}, "left_after_its_purge": {"N*": 13, "C*": 9.7, "C2*": 0.59, "Ti*": 0.17}, "change_in_solids": {}}, {"dose": "H2", "gases_given_off_less_taken_up": {"H2(g)": -0.52, "HCN(g)": 0.46, "C2H2(g)": 0.18, "C2H4(g)": 0.051}, "left_after_its_purge": {"N*": 13, "C*": 8.9, "C2*": 0.52, "Ti*": 0.17}, "change_in_solids": {}}]}, "simulated_window_up_to_400_°C": {"rev-vdW-DF2": "none", "r²SCAN+rVV10": "none", "optB88-vdW": "none", "RPBE": "none", "agreement": "No functional has one.", "rev-vdW-DF2, if every adsorbate crowds every other": "none", "rev-vdW-DF2, if a metal atom can join or leave the film with one halogen, as at a kink": "none", "self-limited growth, without the window's other conditions": {"rev-vdW-DF2": "300 °C", "r²SCAN+rVV10": "300 to 350 °C", "optB88-vdW": "350 to 400 °C", "RPBE": "none"}}}